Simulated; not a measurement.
{"series": "Responses to fields and strains: GaN with 2 X on cation sites and 2 O on anion sites, in a cell of 48 formula units, stress-free", "what_changes": "the element X", "about": "These values are gathered from the members' own records, and the series may have further members that aren't given here. A pair of members is compared in the methods that have both. The methods disagree on it if two put it in opposite orders, each by more than any stated margin, and it's otherwise too close to tell if one is within that margin. Signs are counted likewise. A percentage is null where the mean size is within the margin. Agreement between methods doesn't show that they're right.", "quantities": [{"quantity": "the wurtzite phase's static permittivity along c", "methods_and_checks": ["DFT, for one domain at 0 K, from structures that the learned potential PET-MAD proposed. Each functional has its own relaxations. Against measurements, the static permittivity of stress-free cells in r²SCAN+rVV10 had errors of +0 to +1% (2 values) in GaN."], "members": [{"member": "Mg", "r²SCAN+rVV10": 10.58, "r²SCAN": 10.67, "PBEsol": 11.26, "LDA": 10.76, "HSE06": 10.34}, {"member": "Zn", "r²SCAN+rVV10": 10.61, "r²SCAN": 10.71, "PBEsol": 11.29, "LDA": 10.79, "HSE06": 10.35}, {"member": "Be", "r²SCAN+rVV10": 10.6, "r²SCAN": 10.65, "PBEsol": 11.29, "LDA": 10.8, "HSE06": 10.26}], "agreement": {"margin": 0.05, "all methods": {"on_each_member's_sign": {"agree": 3, "disagree": 0}, "on_each_pair's_order": {"agree": 0, "disagree": 0, "too_close_to_tell": 3}}, "r²SCAN against r²SCAN+rVV10": {"on_each_member's_sign": {"agree": 3, "disagree": 0}, "on_each_pair's_order": {"agree": 0, "disagree": 0, "too_close_to_tell": 3}, "mean_difference": 0.08, "mean_absolute_difference_as_percent_of_the_mean_size": 0.8, "mean_absolute_difference_in_changes_between_members_as_percent_of_their_mean_size": null}, "PBEsol against r²SCAN+rVV10": {"on_each_member's_sign": {"agree": 3, "disagree": 0}, "on_each_pair's_order": {"agree": 0, "disagree": 0, "too_close_to_tell": 3}, "mean_difference": 0.683, "mean_absolute_difference_as_percent_of_the_mean_size": 6.4, "mean_absolute_difference_in_changes_between_members_as_percent_of_their_mean_size": null}, "LDA against r²SCAN+rVV10": {"on_each_member's_sign": {"agree": 3, "disagree": 0}, "on_each_pair's_order": {"agree": 0, "disagree": 0, "too_close_to_tell": 3}, "mean_difference": 0.187, "mean_absolute_difference_as_percent_of_the_mean_size": 1.8, "mean_absolute_difference_in_changes_between_members_as_percent_of_their_mean_size": null}, "HSE06 against r²SCAN+rVV10": {"on_each_member's_sign": {"agree": 3, "disagree": 0}, "on_each_pair's_order": {"agree": 0, "disagree": 0, "too_close_to_tell": 3}, "mean_difference": -0.28, "mean_absolute_difference_as_percent_of_the_mean_size": 2.6, "mean_absolute_difference_in_changes_between_members_as_percent_of_their_mean_size": null}}}, {"quantity": "the wurtzite phase's e33, in C/m²", "methods_and_checks": ["DFT, for one domain at 0 K, from structures that the learned potential PET-MAD proposed. Each functional has its own relaxations. This quantity wasn't checked against measurements in GaN."], "members": [{"member": "Mg", "r²SCAN+rVV10": 0.84, "r²SCAN": 0.77, "PBEsol": 0.79, "LDA": 0.86, "HSE06": 0.81}, {"member": "Zn", "r²SCAN+rVV10": 0.81, "r²SCAN": 0.75, "PBEsol": 0.76, "LDA": 0.83, "HSE06": 0.79}, {"member": "Be", "r²SCAN+rVV10": 0.85, "r²SCAN": 0.79, "PBEsol": 0.79, "LDA": 0.85, "HSE06": 0.83}], "agreement": {"margin": 0.015, "all methods": {"on_each_member's_sign": {"agree": 3, "disagree": 0}, "on_each_pair's_order": {"agree": 2, "disagree": 0, "too_close_to_tell": 1}}, "r²SCAN against r²SCAN+rVV10": {"on_each_member's_sign": {"agree": 3, "disagree": 0}, "on_each_pair's_order": {"agree": 2, "disagree": 0, "too_close_to_tell": 1}, "mean_difference": -0.0633, "mean_absolute_difference_as_percent_of_the_mean_size": 7.6, "mean_absolute_difference_in_changes_between_members_as_percent_of_their_mean_size": 25.0}, "PBEsol against r²SCAN+rVV10": {"on_each_member's_sign": {"agree": 3, "disagree": 0}, "on_each_pair's_order": {"agree": 2, "disagree": 0, "too_close_to_tell": 1}, "mean_difference": -0.0533, "mean_absolute_difference_as_percent_of_the_mean_size": 6.4, "mean_absolute_difference_in_changes_between_members_as_percent_of_their_mean_size": 25.0}, "LDA against r²SCAN+rVV10": {"on_each_member's_sign": {"agree": 3, "disagree": 0}, "on_each_pair's_order": {"agree": 2, "disagree": 0, "too_close_to_tell": 1}, "mean_difference": 0.0133, "mean_absolute_difference_as_percent_of_the_mean_size": 1.6, "mean_absolute_difference_in_changes_between_members_as_percent_of_their_mean_size": 50.0}, "HSE06 against r²SCAN+rVV10": {"on_each_member's_sign": {"agree": 3, "disagree": 0}, "on_each_pair's_order": {"agree": 2, "disagree": 0, "too_close_to_tell": 1}, "mean_difference": -0.0233, "mean_absolute_difference_as_percent_of_the_mean_size": 2.8, "mean_absolute_difference_in_changes_between_members_as_percent_of_their_mean_size": 25.0}}}, {"quantity": "the wurtzite phase's d33 with its plane clamped, in pm/V", "methods_and_checks": ["DFT, for one domain at 0 K, from structures that the learned potential PET-MAD proposed. Each functional has its own relaxations. This quantity wasn't checked against measurements in GaN."], "members": [{"member": "Mg", "r²SCAN+rVV10": 2.18, "r²SCAN": 2.03, "PBEsol": 2.19, "LDA": 2.21, "HSE06": 2.12}, {"member": "Zn", "r²SCAN+rVV10": 2.06, "r²SCAN": 1.92, "PBEsol": 2.06, "LDA": 2.08, "HSE06": 2.02}, {"member": "Be", "r²SCAN+rVV10": 2.13, "r²SCAN": 1.99, "PBEsol": 2.1, "LDA": 2.1, "HSE06": 2.09}], "agreement": {"margin": 0.05, "all methods": {"on_each_member's_sign": {"agree": 3, "disagree": 0}, "on_each_pair's_order": {"agree": 1, "disagree": 0, "too_close_to_tell": 2}}, "r²SCAN against r²SCAN+rVV10": {"on_each_member's_sign": {"agree": 3, "disagree": 0}, "on_each_pair's_order": {"agree": 2, "disagree": 0, "too_close_to_tell": 1}, "mean_difference": -0.143, "mean_absolute_difference_as_percent_of_the_mean_size": 6.8, "mean_absolute_difference_in_changes_between_members_as_percent_of_their_mean_size": 8.3}, "PBEsol against r²SCAN+rVV10": {"on_each_member's_sign": {"agree": 3, "disagree": 0}, "on_each_pair's_order": {"agree": 1, "disagree": 0, "too_close_to_tell": 2}, "mean_difference": -0.00667, "mean_absolute_difference_as_percent_of_the_mean_size": 0.6, "mean_absolute_difference_in_changes_between_members_as_percent_of_their_mean_size": 33.3}, "LDA against r²SCAN+rVV10": {"on_each_member's_sign": {"agree": 3, "disagree": 0}, "on_each_pair's_order": {"agree": 1, "disagree": 0, "too_close_to_tell": 2}, "mean_difference": 0.00667, "mean_absolute_difference_as_percent_of_the_mean_size": 1.3, "mean_absolute_difference_in_changes_between_members_as_percent_of_their_mean_size": 50.0}, "HSE06 against r²SCAN+rVV10": {"on_each_member's_sign": {"agree": 3, "disagree": 0}, "on_each_pair's_order": {"agree": 2, "disagree": 0, "too_close_to_tell": 1}, "mean_difference": -0.0467, "mean_absolute_difference_as_percent_of_the_mean_size": 2.2, "mean_absolute_difference_in_changes_between_members_as_percent_of_their_mean_size": 16.7}}}, {"quantity": "the wurtzite phase's thickness coupling kt², in %", "methods_and_checks": ["DFT, for one domain at 0 K, from structures that the learned potential PET-MAD proposed. Each functional has its own relaxations. This quantity wasn't checked against measurements in GaN."], "members": [{"member": "Mg", "r²SCAN+rVV10": 1.9, "r²SCAN": 1.6, "PBEsol": 1.7, "LDA": 2.0, "HSE06": 1.8}, {"member": "Zn", "r²SCAN+rVV10": 1.7, "r²SCAN": 1.5, "PBEsol": 1.5, "LDA": 1.8, "HSE06": 1.7}, {"member": "Be", "r²SCAN+rVV10": 1.9, "r²SCAN": 1.6, "PBEsol": 1.6, "LDA": 1.8, "HSE06": 1.9}], "agreement": {"margin": 0.15, "all methods": {"on_each_member's_sign": {"agree": 3, "disagree": 0}, "on_each_pair's_order": {"agree": 0, "disagree": 0, "too_close_to_tell": 3}}, "r²SCAN against r²SCAN+rVV10": {"on_each_member's_sign": {"agree": 3, "disagree": 0}, "on_each_pair's_order": {"agree": 0, "disagree": 0, "too_close_to_tell": 3}, "mean_difference": -0.267, "mean_absolute_difference_as_percent_of_the_mean_size": 14.5, "mean_absolute_difference_in_changes_between_members_as_percent_of_their_mean_size": null}, "PBEsol against r²SCAN+rVV10": {"on_each_member's_sign": {"agree": 3, "disagree": 0}, "on_each_pair's_order": {"agree": 1, "disagree": 0, "too_close_to_tell": 2}, "mean_difference": -0.233, "mean_absolute_difference_as_percent_of_the_mean_size": 12.7, "mean_absolute_difference_in_changes_between_members_as_percent_of_their_mean_size": null}, "LDA against r²SCAN+rVV10": {"on_each_member's_sign": {"agree": 3, "disagree": 0}, "on_each_pair's_order": {"agree": 1, "disagree": 0, "too_close_to_tell": 2}, "mean_difference": 0.0333, "mean_absolute_difference_as_percent_of_the_mean_size": 5.5, "mean_absolute_difference_in_changes_between_members_as_percent_of_their_mean_size": null}, "HSE06 against r²SCAN+rVV10": {"on_each_member's_sign": {"agree": 3, "disagree": 0}, "on_each_pair's_order": {"agree": 1, "disagree": 0, "too_close_to_tell": 2}, "mean_difference": -0.0333, "mean_absolute_difference_as_percent_of_the_mean_size": 1.8, "mean_absolute_difference_in_changes_between_members_as_percent_of_their_mean_size": null}}}, {"quantity": "the wurtzite phase's C33, in GPa", "methods_and_checks": ["DFT, for one domain at 0 K, from structures that the learned potential PET-MAD proposed. Each functional has its own relaxations. Against measurements, the stiffness of stress-free cells in r²SCAN+rVV10 had errors of −2 to +5% (5 values) in GaN."], "members": [{"member": "Mg", "r²SCAN+rVV10": 384.0, "r²SCAN": 380.0, "PBEsol": 362.0, "LDA": 388.0, "HSE06": 382.0}, {"member": "Zn", "r²SCAN+rVV10": 393.0, "r²SCAN": 388.0, "PBEsol": 371.0, "LDA": 398.0, "HSE06": 390.0}, {"member": "Be", "r²SCAN+rVV10": 399.0, "r²SCAN": 394.0, "PBEsol": 377.0, "LDA": 404.0, "HSE06": 396.0}], "agreement": {"margin": 1.5, "all methods": {"on_each_member's_sign": {"agree": 3, "disagree": 0}, "on_each_pair's_order": {"agree": 3, "disagree": 0}}, "r²SCAN against r²SCAN+rVV10": {"on_each_member's_sign": {"agree": 3, "disagree": 0}, "on_each_pair's_order": {"agree": 3, "disagree": 0}, "mean_difference": -4.67, "mean_absolute_difference_as_percent_of_the_mean_size": 1.2, "mean_absolute_difference_in_changes_between_members_as_percent_of_their_mean_size": 6.7}, "PBEsol against r²SCAN+rVV10": {"on_each_member's_sign": {"agree": 3, "disagree": 0}, "on_each_pair's_order": {"agree": 3, "disagree": 0}, "mean_difference": -22.0, "mean_absolute_difference_as_percent_of_the_mean_size": 5.6, "mean_absolute_difference_in_changes_between_members_as_percent_of_their_mean_size": 0.0}, "LDA against r²SCAN+rVV10": {"on_each_member's_sign": {"agree": 3, "disagree": 0}, "on_each_pair's_order": {"agree": 3, "disagree": 0}, "mean_difference": 4.67, "mean_absolute_difference_as_percent_of_the_mean_size": 1.2, "mean_absolute_difference_in_changes_between_members_as_percent_of_their_mean_size": 6.7}, "HSE06 against r²SCAN+rVV10": {"on_each_member's_sign": {"agree": 3, "disagree": 0}, "on_each_pair's_order": {"agree": 3, "disagree": 0}, "mean_difference": -2.67, "mean_absolute_difference_as_percent_of_the_mean_size": 0.7, "mean_absolute_difference_in_changes_between_members_as_percent_of_their_mean_size": 6.7}}}]}